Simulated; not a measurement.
{"film": "amorphous Na₂Si₂O₅", "guest": "Ir", "charge": "+2", "method": "Plane-wave PAW DFT in our DFT code, at Γ, in fixed periodic cells with one added atom of the guest. Many starts were proposed by a learned potential, and r²SCAN found every structure here, with a cutoff of 330 eV, coarse grids and a held total spin. Energies are single points at those structures, with a free spin and the program's search for lower electronic states, in r²SCAN, r²SCAN+rVV10 and PBEsol at 570 eV, and in HSE06 and DD-PBE0 at 510 eV. (The cutoffs are smooth, and the program's warnings quote their upper ends, 10% higher.) Another method may prefer another site, spin or path than r²SCAN's. DD-PBE0 is PBE0 with 1/ε∞ of exact exchange, here 0.44. A full shell with a wide gap was tested for a magnetic state only in r²SCAN. There is no spin–orbit coupling, and no thermal or zero-point term. A cell's highest filled and lowest empty Kohn–Sham levels are given where they lie at the guest, shifted for its images, which can put them outside the gap.", "cells": "The film is modelled by 6 periodic cells, with no surface, which were chosen from 8 for a low energy, a wide gap and few dangling bonds. First the learned potential PET-MAD-S 1.6 quenched them from the melt at a median rate of about 70 K/ps, with springs to keep hot anions from pairing. r²SCAN, in an earlier build of our DFT code, then aged each by keeping whichever of over 100 local disturbances lowered it, and r²SCAN+rVV10 relaxed it to zero stress. This record uses 2 of them.", "check_against_measurements": "This film and charge haven't been checked. In the method's main check, which it missed, singly charged ions' barriers in SiO₂ and As₂Se₃ were about a quarter too low. Six looser comparisons were from 56% too low to 31% too high, and four disputed or doubtful measurements were missed by factors of 2 to 9.", "known_errors": "Cells' barriers scatter by a median 21% of their mean. A missed chain leaves a barrier too high, and a missed site too low. Searched twice as hard from another seed, 11 barriers under 2.8 eV moved by a mean of 7% (37% at worst). Higher ones are usually too high: 11 moved by a mean of 12% (39% at worst), mostly downwards. The RPA, at r²SCAN's structures, differed from 113 full shells' barriers by a mean of 4%, and VASP's r²SCAN from 14 barriers by 1%. In cells four times as large, 9 barriers at charge +1 moved by a mean of 1.4%, and 3 other saddles weren't found again. Real films have rarer and deeper traps, and other defects, than a few small cells do.", "film_alone": {"atoms_in_a_cell": {"Na": 24, "O": 60, "Si": 24}, "density_g_per_cm3": 2.49, "r²SCAN_permittivity_at_Γ_as_a_median_of_three_cells": {"static": 5.92, "optical": 2.27}, "gap_at_Γ_eV": {"r²SCAN": 4.28, "r²SCAN+rVV10": 4.16, "PBEsol": 3.69, "HSE06": 5.36, "DD-PBE0": 8.0}}, "definitions": "A cell's barrier is the highest top on the lowest chain of hops found that takes the guest from its lowest site to a site at least 10 Å away, and counts from the lowest site. The search, in r²SCAN, pulled the guest from the low sites in many directions, ran elastic bands between some of them, converged the saddles that mattered, and relaxed to both sides of each. The other methods were run only at the first site and r²SCAN's one or two highest tops, so they can miss their own highest. It's that atom's own barrier, with no field and no other defect. The charge is the whole cell's, and the barrier has no correction for its images. The film's strain energy is that of its atoms as they stand, with the guest taken away, over the untouched film. Its lasting change compares the last site with the first, each emptied and relaxed. Two of the film's atoms count as bonded up to 0.33 Å over their covalent radii's sum, unless both are Si, Ge, B or P and they share two or more N, O or C neighbours. A bond is listed as broken or made only if their distance also changes by over 0.5 Å, and a metal's contacts with metals, Si or Ge aren't listed.", "this_charge's_mean_energy_over_the_stablest_at_mid-gap_eV": {"r²SCAN": 0.0, "HSE06": 0.0}, "methods_spread_percent_of_r²SCAN's": 5, "methods_agree_on_the_cells'_order": true, "rates": {"about": "log₁₀ of the rate a second of such a move, from each method's mean barrier, with an assumed prefactor of 10¹³ a second, no field, and the film and the charge unchanged. An error of 0.2 eV is 1.5 powers of ten at 400 °C.", "100 °C": {"r²SCAN": -30.8, "r²SCAN+rVV10": -30.6, "PBEsol": -31.3, "HSE06": -31.4, "DD-PBE0": -32.8, "r²SCAN's_slowest_and_fastest_cells": [-30.9, -30.6]}, "400 °C": {"r²SCAN": -11.3, "r²SCAN+rVV10": -11.2, "PBEsol": -11.6, "HSE06": -11.6, "DD-PBE0": -12.4, "r²SCAN's_slowest_and_fastest_cells": [-11.3, -11.2]}}, "by_cell": {"cell 1": {"search": "8 paths that a learned potential proposed, 459 pulls (9 of them drawing together atoms of the film that had lost a bond) and 21 bands met 399 sites and 71 converged saddles, in 32,569 force calls, of which the last 2,215 gained little or nothing.", "r²SCAN": {"lowest_site": {"film's_bonds_changed": {"broken": {"Na–O": 21, "Si–O": 1}, "made": {"Na–O": 20, "Si–O": 1}}, "neighbours_Å": "O 1.97, O 2.00, O 2.07, O 2.09, Na 2.94", "guest's_Bader_charge_e": 0.94, "cell's_moment_μB": 1.0, "guest's_Hirshfeld_moment_μB": 0.78, "highest_filled_level": {"over_the_film's_valence_edge_eV": 1.19, "share_on_the_guest": 0.74}, "lowest_empty_level": {"over_the_film's_valence_edge_eV": 1.99, "share_on_the_guest": 0.7}, "film's_strain_energy_eV": 4.47, "atoms_within_3.6_Å_of_the_guest_xyz": "O -0.29 1.91 -0.38; O -1.99 -0.10 -0.09; O 2.02 0.45 0.00; O 0.00 -2.05 0.37; Na 0.56 0.67 2.81; Si -2.72 0.38 1.30; Si 0.12 2.42 -1.86; Na 1.51 -2.39 -1.22; Si 2.54 1.86 -0.62; Na -2.11 -2.30 -0.71; O -1.88 0.56 2.63; O 1.75 2.13 -2.08; Si 0.07 -3.12 1.56; O -0.66 1.57 -3.07"}, "highest_top": {"distance_from_the_lowest_site_Å": 6.4, "film's_bonds_changed_since_then": {"broken": {"Na–O": 27}, "made": {"Na–O": 27}}, "neighbours_Å": "O 1.90, O 2.00, O 2.02, Na 2.67, Na 3.25", "guest's_Bader_charge_e": 0.9, "cell's_moment_μB": 1.0, "guest's_Hirshfeld_moment_μB": 0.79, "highest_filled_level": {"over_the_film's_valence_edge_eV": 0.4, "share_on_the_guest": 0.67}, "lowest_empty_level": {"over_the_film's_valence_edge_eV": 1.58, "share_on_the_guest": 0.71}, "film's_strain_energy_eV": 5.31, "atoms_within_3.6_Å_of_the_guest_xyz": "O -0.94 0.03 -1.65; O 1.67 0.28 1.07; O -1.26 -1.57 0.18; Na 0.19 -1.96 -1.80; O 1.38 2.08 -1.09; O -0.04 0.13 3.07; Si 1.50 0.46 2.67; Na 2.31 -1.96 0.83; Si -1.49 1.23 -2.52; Na 2.44 0.31 -2.12; Na 0.54 3.14 0.67; O -1.00 2.54 2.04; Si -1.26 -3.20 0.31"}, "hops": [{"top_eV": 2.23, "neighbours_at_the_top_Å": "O 1.93, O 1.97, O 2.03, Na 3.04", "next_site_eV": 1.07, "neighbours_there_Å": "O 1.94, O 2.08, O 2.12, O 2.15", "guest_moves_Å": 1.3, "film's_largest_move_Å": 4.9, "lesser_sites_passed": 5}, {"top_eV": 3.11, "neighbours_at_the_top_Å": "O 1.96, O 2.07, O 2.14, O 2.62", "next_site_eV": 1.75, "neighbours_there_Å": "O 1.94, O 2.12, O 2.14, O 2.19", "guest_moves_Å": 1.5, "film's_largest_move_Å": 3.7, "lesser_sites_passed": 2}, {"top_eV": 2.78, "neighbours_at_the_top_Å": "O 1.97, O 2.04, O 2.12, Na 3.27", "next_site_eV": 1.06, "neighbours_there_Å": "O 1.95, O 2.01, O 2.10, O 2.10, Na 2.64", "guest_moves_Å": 4.6, "film's_largest_move_Å": 3.2, "lesser_sites_passed": 9}, {"top_eV": 2.63, "neighbours_at_the_top_Å": "O 1.96, O 1.97, O 2.26", "next_site_eV": 1.71, "neighbours_there_Å": "O 1.99, O 2.03, O 2.04, O 2.22", "guest_moves_Å": 0.7, "film's_largest_move_Å": 1.7, "lesser_sites_passed": 4}, {"top_eV": 3.23, "neighbours_at_the_top_Å": "O 1.90, O 2.00, O 2.02, Na 2.67, Na 3.25", "next_site_eV": 1.53, "neighbours_there_Å": "O 2.09, O 2.10, O 2.13, O 2.13, O 2.41", "guest_moves_Å": 2.7, "film's_largest_move_Å": 5.2, "lesser_sites_passed": 10}, {"top_eV": 3.04, "neighbours_at_the_top_Å": "O 2.00, O 2.06, O 2.17, O 2.46, O 2.66, Na 3.14", "next_site_eV": 2.31, "neighbours_there_Å": "O 2.02, O 2.06, O 2.09, O 2.13", "guest_moves_Å": 1.9, "film's_largest_move_Å": 1.5, "lesser_sites_passed": 1}], "film's_bonds_changed_at_the_end": {"broken": {"Na–O": 50}, "made": {"Na–O": 52}}, "lasting_change_in_the_film_eV": -0.46}}, "cell 2": {"search": "539 pulls (16 of them drawing together atoms of the film that had lost a bond) and 14 bands met 411 sites and 35 converged saddles, in 30,367 force calls, of which the last 8,560 gained little or nothing.", "r²SCAN": {"first_site": {"film's_bonds_changed": {"broken": {"Na–O": 17, "Si–O": 1}, "made": {"Na–O": 13, "Si–O": 1}}, "neighbours_Å": "O 1.98, O 2.00, O 2.06, O 2.15, Na 2.73", "guest's_Bader_charge_e": 0.95, "cell's_moment_μB": 1.0, "guest's_Hirshfeld_moment_μB": 0.81, "highest_filled_level": {"over_the_film's_valence_edge_eV": 0.59, "share_on_the_guest": 0.68}, "lowest_empty_level": {"over_the_film's_valence_edge_eV": 1.53, "share_on_the_guest": 0.74}, "film's_strain_energy_eV": 4.21, "atoms_within_3.6_Å_of_the_guest_xyz": "O -1.82 0.58 -0.52; O 1.93 -0.51 0.07; O -0.26 -2.01 -0.37; O 0.36 2.11 0.19; Na 1.77 1.09 -1.77; Si -2.74 -0.46 -1.36; Na 0.30 -2.40 2.01; Na -2.06 2.27 0.93; Na 1.77 -2.16 -1.66; Si -1.61 -2.93 -0.36; Si 3.07 -1.03 1.05; Na 0.30 1.68 2.96; Na -1.27 2.47 -2.04; O -2.91 -1.89 -0.55"}, "highest_top": {"distance_from_the_lowest_site_Å": 1.7, "film's_bonds_changed_since_then": {"broken": {"Na–O": 6}, "made": {"Na–O": 7}}, "neighbours_Å": "O 1.99, O 2.02, O 2.25, O 2.47", "guest's_Bader_charge_e": 0.94, "cell's_moment_μB": 1.0, "guest's_Hirshfeld_moment_μB": 0.82, "highest_filled_level": {"over_the_film's_valence_edge_eV": 0.31, "share_on_the_guest": 0.72}, "lowest_empty_level": {"over_the_film's_valence_edge_eV": 1.74, "share_on_the_guest": 0.64}, "film's_strain_energy_eV": 4.91, "atoms_within_3.6_Å_of_the_guest_xyz": "O -0.16 -1.13 -1.63; O 1.87 0.65 -0.38; O -1.63 1.37 -0.69; O -1.74 -1.73 0.31; Si -1.65 -1.83 -1.36; Na 0.88 2.24 -1.89; Na 2.04 -0.70 -2.36; Si 3.19 0.32 0.47; Si -2.47 0.89 -1.97; O -2.80 -0.74 -1.84"}, "hops": [{"top_eV": 3.25, "neighbours_at_the_top_Å": "O 1.99, O 2.02, O 2.25, O 2.47", "next_site_eV": 0.9, "neighbours_there_Å": "O 1.95, O 2.02, O 2.02, O 2.26, Na 2.90", "guest_moves_Å": 3.4, "film's_largest_move_Å": 2.0, "lesser_sites_passed": 3}, {"top_eV": 1.96, "neighbours_at_the_top_Å": "O 1.92, O 1.94, O 2.14, Na 2.90", "next_site_eV": 1.33, "neighbours_there_Å": "O 1.97, O 2.01, O 2.17, O 2.22, Na 2.95, Na 3.38", "guest_moves_Å": 1.4, "film's_largest_move_Å": 1.4}, {"top_eV": 1.89, "top_is": "a site with next to no barrier beside it", "neighbours_at_the_top_Å": "O 1.92, O 1.92, O 2.16, Na 2.86", "next_site_eV": 1.4, "neighbours_there_Å": "O 1.95, O 2.00, O 2.19, O 2.24, Na 2.93, Na 3.33", "guest_moves_Å": 0.1, "film's_largest_move_Å": 1.0, "lesser_sites_passed": 1}, {"top_eV": 3.06, "top_is": "the highest point of a pull or a band, as no saddle converged", "neighbours_at_the_top_Å": "O 2.00, O 2.03, O 2.07, O 2.50, Na 2.86, Na 2.99", "next_site_eV": 1.52, "neighbours_there_Å": "O 2.01, O 2.03, O 2.03, O 2.19, Na 2.73", "guest_moves_Å": 2.5, "film's_largest_move_Å": 2.7, "lesser_sites_passed": 1}, {"top_eV": 3.16, "neighbours_at_the_top_Å": "O 2.01, O 2.07, O 2.08, Na 3.07", "next_site_eV": 2.5, "neighbours_there_Å": "O 1.98, O 2.00, O 2.00", "guest_moves_Å": 2.8, "film's_largest_move_Å": 3.7, "lesser_sites_passed": 4}, {"top_eV": 3.17, "neighbours_at_the_top_Å": "O 2.05, O 2.08, O 2.14, O 2.42, O 2.65, Na 3.17", "next_site_eV": 2.91, "neighbours_there_Å": "O 1.96, O 2.07, O 2.08, O 2.22, Na 2.97", "guest_moves_Å": 1.8, "film's_largest_move_Å": 1.5, "lesser_sites_passed": 2}], "film's_bonds_changed_at_the_end": {"broken": {"Na–O": 19}, "made": {"Na–O": 20}}, "lasting_change_in_the_film_eV": 0.65}}}, "doubts": ["Some of these results are doubtful; see the notes after them."], "notes_on_the_results": {"doubts": ["At the lowest site in cell 1, the program questions the state or energy in DD-PBE0 (changed_orbitals).", "In cell 2 the guest leaves the film damaged, so a lower way probably exists, which may be a collective one."]}, "run_times": ["further relaxations at one charge, in r²SCAN at the searches' cutoff, in our DFT code, 2 runs (109 atoms): 161 to 167 s each on one H100.", "a stretch of the search for hops, in r²SCAN at the searches' cutoff, in our DFT code, 10 runs (109 atoms): 676 to 4,251 s each on one H100.", "searches for saddles and their ends with a learned potential, and not DFT, 6 runs (109 atoms): 438 to 801 s each on one shared H100.", "saddles from proposed paths, in r²SCAN at the searches' cutoff, in our DFT code (109 atoms): 530 s on one H100.", "single points in r²SCAN, with the search for lower states, in our DFT code, 9 runs (108 to 109 atoms): 120 to 1,707 s each on 8 vCPUs (AMD EPYC 9755, Intel Xeon 6975P-C, Intel Xeon Platinum 8259CL).", "single points in r²SCAN, then r²SCAN+rVV10, then PBEsol, with the search for lower states, in our DFT code, 6 runs (109 atoms): 194 to 830 s each on 8 vCPUs (AMD EPYC 9755, Intel Xeon 6975P-C, Intel Xeon Platinum 8259CL).", "single points in HSE06, then DD-PBE0, with the search for lower states, in our DFT code, 6 runs (109 atoms): 41 to 80 s each on one H100.", "relaxations of the film with the guest taken out, in r²SCAN at the searches' cutoff, in our DFT code, 3 runs (108 atoms): 241 to 443 s each on 4 vCPUs (AMD EPYC, AMD EPYC 9755)."]}